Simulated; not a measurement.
{"formula": "NaAuH3", "space_group": "P-1", "property": "Mössbauer parameters", "of": {"nucleus": "197Au"}, "method": {"name": "r²SCAN+rVV10", "program": "dft", "known_error": "Those of linear gold(I) were 11 to 38% too small, and those of square-planar gold(III) up to 1.9 mm/s off, most of all where the measured one is near zero."}, "notes": ["Spin–orbit coupling is left out, which can move the gradients at and beside Au. In our tests it moved some heavy elements' by next to nothing, and Bi's in Bi₂Se₃ by over half.", "The line was fitted to shifts from −1.47 to +2.45 mm/s, so one outside that range may be further off.", "The remaining notes are on the crystal's structure and ground state.", "The gap in r²SCAN+rVV10 is typically 20 to 30% too narrow, by our tests.", "With spin–orbit coupling a gap in r²SCAN+rVV10 is usually too narrow, so it needn't be nearer the real one than the gap without."], "caution": "The crystal's structure or ground state is in some doubt; see the notes after the results.", "structure": {"cell": {"a": 3.547, "b": 5.293, "c": 7.266, "alpha": 74.37, "beta": 86.2, "gamma": 91.03}, "sites": [["Na", "2i", 0.2258, 0.3298, 0.2319], ["Au", "2i", 0.2734, 0.1502, 0.8156], ["H", "2i", 0.0367, 0.4443, 0.5406], ["H", "2i", 0.2584, 0.3945, 0.9136], ["H", "2i", 0.2917, 0.9311, 0.6927]], "relaxed_in": "r²SCAN+rVV10", "starting_structure": "a calculated one from the Alexandria database"}, "values": {"sites": {"Au": {"isomer_shift_mm_per_s": null, "quadrupole_splitting_mm_per_s": -9.3, "Vzz_1e21_V_per_m2": -87.7, "asymmetry": 0.02, "Vzz_axis": "towards a neighbouring H"}}}, "ground_state": {"method": "r²SCAN+rVV10", "program": "dft", "energy_above_hull_meV_per_atom": 38, "magnetic_order": "none"}, "notes_on_the_results": {"notes": ["The parameters are for atoms at rest. Velocities are for the γ ray of 77.3 keV. The splitting has the sign of eQVzz, for the ground level's tabulated quadrupole moment Q of +547 mb (Stone, IAEA, INDC(NDS)-0833, 2021).", "At Au the isomer shift comes out as +4.41 mm/s.", "By Löwdin's projections in the DFT code, Au's d orbitals hold 9.71 electrons, and dxy + dx²−y² − (dxz + dyz)/2 − dz² is +0.23, with z along the axis of Vzz. These counts move charge from anions to cations, so they compare only between sites with like neighbours, and to about 0.03 electron. A positive imbalance makes Vzz more positive, but uneven p orbitals, which aren't counted, often outweigh it.", "The isomer shift is against a source in Pt, from the density at the nucleus by a straight line that is fitted to the measured shifts of 12 sites. It misses those by nearly a fifth of their range, so the shift isn't given as a value.", "The remaining notes are on the crystal's structure and ground state.", "The crystal's strongest bonds, judged by their lengths, formed layers before its relaxation, and now form a three-dimensional network."]}, "run_times": {"this_property": ["r²SCAN+rVV10 single point with electric field gradients (10 atoms, 330 k-points): 64 s on 4 vCPUs (Intel Xeon).", "r²SCAN+rVV10 single point (10 atoms, 330 k-points): 15 s on 16 vCPUs (Intel Xeon).", "Together these used 8.3 vCPU-minutes."]}}